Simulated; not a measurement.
{"formula": "Sr2Ni2Zn3", "space_group": "C2/m", "property": "relaxed structure and formation energy", "method": {"name": "r²SCAN", "program": "dft", "known_error": "On alloys and other crystals with few anions or none in our tests, it missed measured formation enthalpies by 0.05 eV per atom and volumes by 1.5% on average. Its competing phases and elements may have used any of our builds. Put on one zero, their energies agreed within 0.13 meV per atom in nine of ten, but about one magnetic run in fifty ended in another state."}, "notes": ["A learned potential took the relaxation's first steps, and DFT finished it. No distortion of lower symmetry was looked for, except any that an order of spins or orbitals brings, so the crystal may be unstable against one.", "The hull is built from a list of measured and predicted phases of these elements, in the same method. Most of those were relaxed by a learned potential and then loosely by DFT, which in a few left the potential's cell as it was.", "In our tests the cohesive energies of 22 transition metals missed by 0.4 eV per atom on average, and a compound carries its elements' errors in proportion.", "The states at the Fermi level are averaged over about 0.1 eV.", "A label such as Zn1 counts that element's sites, in the structure's order.", "The formation energy is relative to fcc Sr (ferromagnetic in r²SCAN, unlike the real metal; the moments lower that metal by about 8 meV per Sr atom), ferromagnetic fcc Ni and hcp Zn.", "Our list of phases has no other structure of this formula, so none was compared."], "values": {"formation_energy_eV_per_atom": -0.198, "energy_above_hull_meV_per_atom": 30, "cohesive_energy_eV_per_atom": 2.67, "band_gap_eV": 0.0, "states_at_fermi_level_per_eV_per_atom": 0.51, "unenhanced_sommerfeld_coefficient_mJ_per_K2_per_mol_of_atoms": 1.21, "density_g_per_cm3": 5.82, "volume_Å3_per_atom": 19.94, "magnetic_order": "none", "dimensions_of_bonding": 3, "is_polar": false, "nearest_neighbours_Å": {"Ni–Zn": 2.44, "Sr–Ni": 2.93}, "neighbours": {"Sr": "4 Ni (1 at 2.93, 2 at 3.23 and 1 at 3.25 Å), 8 Zn at 3.14 to 3.46 Å and 3 Sr (1 at 3.49 and 2 at 3.71 Å)", "Ni": "5 Zn (2 at 2.44, 2 at 2.52 and 1 at 2.59 Å), 1 Ni at 2.77 Å and 4 Sr (1 at 2.93, 2 at 3.23 and 1 at 3.25 Å)", "Zn1": "4 Ni at 2.44 Å, 2 Zn at 2.73 Å and 6 Sr (4 at 3.42 and 2 at 3.46 Å) [icosahedron]", "Zn2": "3 Ni (2 at 2.52 and 1 at 2.59 Å), 3 Zn (2 at 2.59 and 1 at 2.73 Å) and 5 Sr (1 at 3.14, 2 at 3.33 and 2 at 3.46 Å)"}, "lowest_mixture_of_other_formulas": [{"formula": "SrNi2Zn3", "space_group": "Cmcm", "share_of_atoms": 0.857, "formation_energy_eV_per_atom": -0.267, "structure_is_from": "OQMD"}, {"formula": "Sr", "share_of_atoms": 0.143}], "energy_above_that_mixture_meV_per_atom": 30}, "structure": {"cell": {"a": 10.873, "b": 4.03, "c": 7.344, "beta": 119.86}, "sites": [["Sr", "4i", 0.3662, 0, 0.2369], ["Ni", "4i", 0.3789, 0, 0.8045], ["Zn", "2a", 0, 0, 0], ["Zn", "4i", 0.1637, 0, 0.4266]], "relaxed_in": "r²SCAN", "before_relaxation": {"source": "a calculated one from the Alexandria database", "space_group": "C2/m", "cell": {"a": 10.903, "b": 4.069, "c": 7.42, "beta": 118.9}, "sites": [["Sr", "4i", 0.3653, 0, 0.2351], ["Ni", "4i", 0.3764, 0, 0.8033], ["Zn", "2a", 0, 0, 0], ["Zn", "4i", 0.1618, 0, 0.4285]]}}, "notes_on_the_results": {"notes": ["The relaxed crystal is itself among the listed phases, one from Alexandria.", "No lower state came from starting with parallel or opposed spins."]}, "run_times": {"relaxation_and_ground_state": ["The learned potential PET-OMat, first guess at the structure, which DFT may not use (7 atoms): 14 s on 4 vCPUs (AMD EPYC).", "r²SCAN single point, 9 runs (7 atoms): from 10 s (240 k-points, light settings) to 29 s (240 k-points, spin-polarised, light settings) on 4 vCPUs (AMD EPYC), summing to 2.7 min.", "r²SCAN single point, 5 runs: from 8 s (7 atoms, 672 k-points) to 16 s (14 atoms, 144 k-points, spin-polarised, light settings) on 16 vCPUs (AMD EPYC), summing to 62 s.", "r²SCAN relaxation (7 atoms, 288 k-points, 5 steps): 13 s on 16 vCPUs (AMD EPYC).", "r²SCAN single point with band energies (7 atoms, 360 k-points, bands at 418 k-points): 13 s on 16 vCPUs (AMD EPYC).", "Together these used 35 vCPU-minutes."]}}